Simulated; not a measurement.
{"formula": "Sc12Co6Ru", "space_group": "Im-3", "property": "magnetic ordering temperature, exchange couplings and magnons", "method": {"name": "r²SCAN linear response, with a classical Monte Carlo", "program": "The DFT code and UppASD 6.0.2"}, "notes": ["The spins are turned slightly, with all the electrons free to relax, and the energy is mapped on E = −Σ J e·e over pairs of unit vectors, so a positive J favours parallel spins.", "The Curie–Weiss temperature is much rougher than an ordering temperature, and can have the wrong sign where couplings compete.", "A coupling's neighbours are the number of such pairs that an atom of its first site has, on average.", "The remaining notes are on the crystal's structure and ground state.", "r²SCAN puts the magnetic metals Cr, Fe and Co too low in energy beside many of their compounds, so one that has been made can seem unstable, most of all where that element is among its competing phases.", "r²SCAN can give a metal moments that are too large, or that the real one lacks, and can choose the wrong order."], "caution": "Some of these results are doubtful; see the notes after them.", "structure": {"cell": {"a": 8.874}, "sites": [["Sc", "24g", 0, 0.19, 0.2902], ["Co", "12e", 0.1215, 0, 0.5], ["Ru", "2a", 0, 0, 0]], "relaxed_in": "r²SCAN", "starting_structure": "a calculated one from the Alexandria database"}, "values": {"curie_temperature_K": 267, "mean_field_temperature_K": 369, "curie_weiss_temperature_K": 369, "model_keeps_the_order": true, "magnon_bandwidth_meV": 353, "mean_spins_by_hirshfeld_partitioning_μB": {"Co": 0.77}, "chief_couplings": [{"pair": "Co–Co", "distance_Å": 2.16, "neighbours": 1, "J_meV": 34.6}, {"pair": "Co–Co", "distance_Å": 3.53, "neighbours": 4, "J_meV": 6.9}, {"pair": "Co–Co", "distance_Å": 5.62, "neighbours": 4, "J_meV": 4.3}, {"pair": "Co–Co", "distance_Å": 5.67, "neighbours": 8, "J_meV": 1.0}, {"pair": "Co–Co", "distance_Å": 6.72, "neighbours": 1, "J_meV": 1.0}, {"pair": "Co–Co", "distance_Å": 8.87, "neighbours": 2, "J_meV": 1.6}, {"pair": "Co–Co", "distance_Å": 8.87, "neighbours": 2, "J_meV": 1.2}, {"pair": "Co–Co", "distance_Å": 8.87, "neighbours": 2, "J_meV": 0.3}]}, "ground_state": {"method": "r²SCAN", "program": "dft", "energy_above_hull_meV_per_atom": 128, "magnetic_order": "ferrimagnetic"}, "notes_on_the_results": {"notes": ["In this calculation it is a metal. The moment on Sc (0.29 μB) counts as induced, and not as a spin. Induced moments are by Hirshfeld's partitioning. The spins of Co are given the atoms' own moments, by Hirshfeld's partitioning, since the DFT code's figure for the moment that turns with each is much smaller, or of the other sign. The magnons depend on that choice, and are rough.", "All of one atom's couplings add up to: Co +95.5 meV. The model fades them out between 12 and 24 Å, and each sum is of the faded ones, though the chief couplings are given whole.", "In the model this order is stable against every small turn, so no spiral, canting or other order lies lower.", "Moments this small change their size as they turn, which the model leaves out, so the temperatures may be wrong by a factor of two or more.", "The magnons are from linear spin-wave theory without anisotropy, and the stiffness D of ħω = Dq² is 3250 meV Å². That is an exchange stiffness A of 4.4 pJ/m. The stiffness is for the crystal's own net moment, which is 0.26 times the sum of the model's spins. With the two so far apart, neither stiffness is given as a value. The higher magnons would be broadened by the electrons' spin flips. The model holds these small moments at a fixed size, so its magnons may be far off.", "The response is on a k-mesh of 256 points, with a smearing of 0.1 eV.", "A metal's distant couplings converge slowly. In our test on 142 metals of up to 16 atoms, by the force theorem, a k-mesh 1.5 times as fine, with the couplings faded out by 36 Å, changed the mean-field temperature by a median 1%. It changed those stiffnesses and magnon speeds that we would give as values by a median 3%, and one in ten by over 14%, and it reversed the order's stability against small turns in 9 of the metals."]}, "run_times": {"this_property": ["r²SCAN single point (19 atoms, 4×4×4 k-mesh, spin-polarised, light settings): 21 s on 4 vCPUs (Intel Xeon).", "r²SCAN single point with exchange couplings (19 atoms, 256 k-points, spin-polarised): 9.8 min on 16 vCPUs (Intel Xeon).", "UppASD, classical Heisenberg Monte Carlo temperature scan with the model's ground state and spin waves (6 spins and 2,991 couplings per cell, supercells of some thousands of spins): 6.8 min on 2 vCPUs (AMD EPYC).", "Together these used 2.9 vCPU-hours."]}}